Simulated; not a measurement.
{"material": "an amorphous solid of 69.4% SiO₂, 10.8% B₂O₃, 3.1% BaO, 10.4% Na₂O, 6.3% K₂O by moles", "nominal_atomic_percent": {"B": 6.78, "Ba": 0.97, "K": 3.96, "Na": 6.56, "O": 59.96, "Si": 21.78}, "how_its_cells_were_made": "The learned potential PET-MAD-S 1.6 cooled 6 melts of about 101 atoms (starting temperature 4000 to 4500 K) at 110 to 120 K/ps, with its pressure corrected to DFT's, to 45% of their starting temperature, and then to 300 K in a few ps. VASP, in r²SCAN+rVV10 without spin, then relaxed each glass's atoms and volume at 0 K. Springs kept the hot anions from pairing. So fast a quench leaves more disorder than a real glass has, and the composition may really crystallise or unmix.", "cell": "Number 1 of 6. One cell's values scatter about the glass's.", "atoms_in_the_cell": {"B": 7, "Ba": 1, "K": 4, "Na": 7, "O": 61, "Si": 22}, "structure": {"method": "A learned potential's quench, last relaxed in r²SCAN+rVV10 by our DFT code.", "cubic_cell_side_angstrom": 11.342, "positions_angstrom": {"B": [[8.57, 9.16, 0.95], [2.2, 9.91, 9.15], [7.88, 4.19, 2.13], [1.42, 4.79, 1.3], [4.97, 7.41, 8.38], [10.71, 9.83, 2.44], [9.72, 8.33, 10.3]], "Ba": [[7.0, 5.95, 10.42]], "K": [[9.18, 9.93, 5.58], [1.42, 7.75, 0.32], [5.38, 10.26, 7.66], [9.75, 2.63, 0.37]], "Na": [[8.1, 0.19, 2.6], [10.58, 5.56, 3.58], [8.19, 1.52, 9.14], [5.85, 6.5, 3.1], [2.48, 5.34, 3.87], [0.39, 1.23, 8.03], [2.46, 8.8, 3.64]], "O": [[0.94, 5.79, 1.99], [7.29, 9.58, 1.13], [2.69, 11.16, 6.87], [8.81, 8.2, 11.32], [0.04, 10.78, 6.62], [6.81, 4.5, 3.05], [7.2, 5.46, 6.78], [9.59, 7.38, 9.32], [6.08, 7.87, 8.89], [5.03, 3.21, 9.83], [10.0, 0.41, 9.44], [0.45, 9.13, 2.33], [3.58, 2.4, 3.1], [10.92, 3.1, 6.86], [7.72, 3.24, 5.41], [3.93, 6.93, 4.52], [3.69, 4.34, 7.79], [0.76, 4.29, 4.76], [1.54, 2.53, 9.44], [0.74, 4.11, 0.27], [6.07, 3.18, 7.46], [10.73, 4.02, 9.41], [1.86, 8.82, 6.02], [1.17, 0.94, 2.45], [7.02, 10.52, 4.26], [2.76, 4.36, 1.59], [4.72, 9.4, 5.15], [5.39, 8.9, 2.74], [4.63, 11.28, 3.28], [2.52, 1.94, 0.63], [1.19, 10.78, 9.37], [1.85, 5.22, 9.58], [4.12, 6.52, 9.1], [4.27, 1.41, 5.42], [4.47, 7.74, 7.1], [3.48, 10.22, 9.55], [2.67, 10.76, 0.65], [8.44, 2.95, 2.76], [10.07, 5.57, 7.43], [1.63, 10.91, 4.51], [3.99, 1.72, 7.92], [11.3, 1.72, 4.65], [6.42, 7.45, 5.32], [11.2, 7.89, 7.29], [0.22, 0.27, 0.21], [8.29, 4.78, 1.07], [4.95, 2.88, 0.99], [4.85, 0.71, 10.83], [9.51, 9.77, 1.69], [10.51, 10.9, 3.39], [8.59, 3.49, 7.92], [8.7, 6.24, 4.6], [2.07, 6.41, 7.3], [6.02, 7.18, 0.93], [1.92, 2.29, 6.25], [10.68, 9.28, 10.34], [8.59, 7.65, 6.88], [4.87, 9.5, 0.22], [1.98, 8.66, 8.65], [6.14, 1.99, 3.73], [7.15, 2.05, 10.97]], "Si": [[1.62, 0.63, 0.94], [5.59, 2.17, 11.01], [3.16, 1.34, 6.59], [7.24, 3.14, 3.87], [0.46, 0.46, 3.8], [7.38, 3.87, 6.86], [4.82, 7.78, 5.52], [1.44, 10.42, 6.06], [0.58, 2.96, 5.54], [10.15, 4.04, 7.9], [3.43, 2.9, 1.55], [4.65, 3.14, 8.28], [1.47, 7.91, 7.3], [5.88, 8.72, 1.2], [2.93, 5.62, 8.44], [3.99, 10.71, 11.02], [11.09, 10.88, 10.15], [4.63, 1.43, 3.86], [7.78, 6.67, 5.78], [9.86, 7.13, 7.72], [0.98, 3.86, 10.0], [5.57, 10.05, 3.9]]}}, "density": {"method": "The volume that VASP's r²SCAN+rVV10 gave after the learned potential's quench.", "known_error": "It was 4% from the measured density (root mean square) in 45 oxide glasses and dense films.", "g_per_cm3": 2.42}, "thermal_conductivity": {"method": "Calculated by the harmonic theory of Allen and Feldman, in r²SCAN+rVV10 without spin, by our plane-wave PAW DFT code. That relaxed the cell's atoms again at its volume, to 0.003 eV/Å, and found its force constants by perturbation theory, at 500 eV and Γ. They were interpolated to 4×4×4 wavevectors, with the long-ranged forces of the Born charges. A mode's diffusivity sums its couplings to the others by the heat flux, and we gave that sum's delta function a Gaussian's standard deviation of 1.3 meV, which is four spacings of the lower half of the modes. The modes have Bose–Einstein statistics, and the structure is frozen at every temperature. Anharmonicity, the long free paths of sound waves, any electrons' heat and a film's interfaces are left out.", "known_error": "It usually reads low, and it failed its check on films. For about 55 bulk oxide glasses at room temperature, it gave a median 0.8 of the measured value, and 0.65 to 1.1 for eight in ten. About a quarter of those were measured as diffusivities, which we multiplied by our own heat capacities. For 19 oxide and nitride films the median was 0.8 too, but that range was 0.5 to 1.6, and it predicted the changes between one laboratory's films no better than assuming none. In–Zn and In–Ga–Zn oxides read 0.45 to 0.75, and no oxide of Hf or Zr could be checked. Other temperatures are nearly unchecked, and the cold values can be much lower still, as Si₃N₄'s was at 100 K.", "at_300_k_w_per_m_k": 0.703, "along_x_y_and_z_at_300_k_w_per_m_k": [0.746, 0.636, 0.726], "by_temperature_w_per_m_k": {"100 K": 0.383, "150 K": 0.508, "200 K": 0.594, "250 K": 0.656, "300 K": 0.703, "400 K": 0.768, "500 K": 0.81, "600 K": 0.838}}, "dielectric_response": {"method": "Perturbation theory in r²SCAN+rVV10 by our DFT code, on a shifted 2×2×2 mesh, with the ions' part from the harmonic modes at Γ. One soft mode can dominate that part in a cell.", "known_error": "These weren't themselves checked against measurements. In 356 oxide cells both constants were a median 2% above those of a method in VASP, whose static constant erred by about 25% against measured oxides. That one was 1.6 to 1.8 times too high for five of nine films with much La or Zr, and only 0.4 to 0.6 of the four highest measured constants, those of Nb₂O₅, SrTa₂O₆, LaLuO₃ and a bismuth borate.", "electronic_dielectric_constant": 2.26, "static_dielectric_constant": 5.88, "mean_born_charges_e": {"B": 2.09, "Ba": 2.59, "K": 1.19, "Na": 1.07, "O": -1.61, "Si": 3.13}}, "run_times": ["r²SCAN+rVV10 relaxation, perturbation theory with a field and Allen–Feldman sums in our DFT code (102 atoms): 479 s on 16 vCPUs (AMD EPYC)."]}